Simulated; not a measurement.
{"formula": "Pd8Si2Sb", "space_group": "C2/m", "property": "plasma frequency and Fermi velocity", "method": {"name": "r²SCAN", "program": "The DFT code and BoltzTraP2 26.3.1", "known_error": "In our tests on 28 metals, its plasma frequencies missed the measured ones by 13% in the median and were mostly too high, most of all in the magnets Fe and FeSn, at 1.7 and 2.6 times the measured."}, "notes": ["BoltzTraP2 interpolated the bands from 2684 irreducible k-points. The sums over the Fermi surface are at 300 K, without spin–orbit coupling. The plasma frequency is Drude's, unscreened. All electrons are taken to have one mean free path λ, which isn't calculated. Correlations that make electrons heavier are left out."], "structure": {"cell": {"a": 14.84, "b": 3.911, "c": 6.175, "beta": 110.16}, "sites": [["Pd", "4i", 0.0952, 0, 0.4736], ["Pd", "4i", 0.1769, 0, 0.9571], ["Pd", "4i", 0.2992, 0, 0.685], ["Pd", "4i", 0.4632, 0, 0.2486], ["Si", "4i", 0.312, 0, 0.3093], ["Sb", "2a", 0, 0, 0]], "relaxed_in": "r²SCAN", "starting_structure": "a calculated one from the Alexandria database"}, "values": {"plasma_frequency_eV": 4.96, "rms_fermi_velocity_1e5_m_per_s": 6.0, "resistivity_times_mean_free_path_1e-16_ohm_m2": 13.0, "lowest_plasma_frequency_eV": 4.16, "highest_plasma_frequency_eV": 5.35, "resistivity_times_mean_free_path_along_best_axis_1e-16_ohm_m2": 11.4, "resistivity_times_mean_free_path_along_worst_axis_1e-16_ohm_m2": 16.2}, "ground_state": {"method": "r²SCAN", "program": "dft", "energy_above_hull_meV_per_atom": 8, "magnetic_order": "none"}, "notes_on_the_results": {"notes": ["The plasma frequency is 5.35 eV at 2° from c, 5.29 along b and 4.16 at 2° from the normal to the bc plane, with a root mean square of 4.96. On their own k-mesh, these sums have 0.40 states per eV and atom at the Fermi level.", "The resistivity times λ is 11.4 × 10⁻¹⁶ Ω m² at 8° from the normal to the ab plane, 12.1 along b and 16.2 at 8° from a, with a harmonic mean of 13.0."]}, "run_times": {"this_property": ["r²SCAN single point with band energies, 9 runs (11 atoms, 300 k-points): from 14 s (bands at 128 k-points) to 28 s (bands at 895 k-points) on 16 vCPUs (AMD EPYC), summing to 3.5 min.", "BoltzTraP2, band interpolation and Boltzmann transport, 4 runs (11 atoms, 5 bands): from 8 s (128 irreducible k-points) to 57 s (2,684 irreducible k-points) on 4 vCPUs (AMD EPYC), summing to 86 s.", "Together these used 61 vCPU-minutes."]}}